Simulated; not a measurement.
{"formula": "Mg5Ni6Si", "space_group": "Immm", "property": "relaxed structure and formation energy", "method": {"name": "r²SCAN", "program": "dft", "known_error": "On alloys and other crystals with few anions or none in our tests, it missed measured formation enthalpies by 0.05 eV per atom and volumes by 1.5% on average. Its competing phases and elements may have used any of our builds. Put on one zero, their energies agreed within 0.13 meV per atom in nine of ten, but about one magnetic run in fifty ended in another state."}, "notes": ["A learned potential took the relaxation's first steps, and DFT finished it. No distortion of lower symmetry was looked for, except any that an order of spins or orbitals brings, so the crystal may be unstable against one.", "The hull is built from a list of measured and predicted phases of these elements, in the same method. Most of those were relaxed by a learned potential and then loosely by DFT, which in a few left the potential's cell as it was.", "In our tests the cohesive energies of 22 transition metals missed by 0.4 eV per atom on average, and a compound carries its elements' errors in proportion.", "The states at the Fermi level are averaged over about 0.1 eV.", "A label such as Mg1 counts that element's sites, in the structure's order.", "The formation energy is relative to hcp Mg, ferromagnetic fcc Ni and diamond Si.", "Our list of phases has no other structure of this formula, so none was compared."], "structure": {"cell": {"a": 4.207, "b": 5.94, "c": 12.64}, "sites": [["Mg", "2a", 0, 0, 0], ["Mg", "4i", 0, 0, 0.32], ["Mg", "4j", 0.5, 0, 0.163], ["Ni", "4h", 0, 0.2144, 0.5], ["Ni", "8l", 0, 0.2728, 0.1516], ["Si", "2d", 0.5, 0, 0.5]], "relaxed_in": "r²SCAN", "before_relaxation": {"source": "a calculated one from the Alexandria database", "space_group": "Immm", "cell": {"a": 4.255, "b": 6, "c": 12.767}, "sites": [["Mg", "2a", 0, 0, 0], ["Mg", "4i", 0, 0, 0.3189], ["Mg", "4j", 0.5, 0, 0.1631], ["Ni", "4h", 0, 0.2139, 0.5], ["Ni", "8l", 0, 0.2738, 0.151], ["Si", "2d", 0.5, 0, 0.5]]}}, "values": {"formation_energy_eV_per_atom": -0.208, "energy_above_hull_meV_per_atom": 86, "cohesive_energy_eV_per_atom": 3.64, "band_gap_eV": 0.0, "states_at_fermi_level_per_eV_per_atom": 0.58, "unenhanced_sommerfeld_coefficient_mJ_per_K2_per_mol_of_atoms": 1.36, "density_g_per_cm3": 5.28, "volume_Å3_per_atom": 13.16, "magnetic_order": "none", "dimensions_of_bonding": 3, "is_polar": false, "nearest_neighbours_Å": {"Ni–Si": 2.34, "Mg–Ni": 2.51}, "neighbours": {"Mg1": "8 Ni (4 at 2.51 and 4 at 2.70 Å) and 4 Mg at 2.94 Å", "Mg2": "8 Ni (4 at 2.52, 2 at 2.61 and 2 at 2.68 Å) and 4 Mg (2 at 2.89 and 2 at 2.98 Å)", "Mg3": "8 Ni (4 at 2.66, 2 at 2.67 and 2 at 2.70 Å) and 6 Mg (2 at 2.89, 2 at 2.94 and 2 at 2.98 Å)", "Ni1": "2 Si at 2.46 Å, 5 Ni (1 at 2.55 and 4 at 2.85 Å) and 6 Mg (2 at 2.61, 2 at 2.67 and 2 at 2.70 Å)", "Ni2": "1 Si at 2.34 Å, 7 Mg at 2.51 to 2.70 Å and 3 Ni (1 at 2.70 and 2 at 2.85 Å)", "Si": "8 Ni (4 at 2.34 and 4 at 2.46 Å) [cube]"}, "shortest_distances_of_other_pairs_Å": {"Mg–Si": 2.97}, "lowest_mixture_of_other_formulas": [{"formula": "Mg2Ni3Si", "space_group": "R-3m", "share_of_atoms": 0.5, "formation_energy_eV_per_atom": -0.444, "structure_is_from": "the Materials Project"}, {"formula": "Mg2Ni", "space_group": "P6_222", "share_of_atoms": 0.25, "formation_energy_eV_per_atom": -0.123, "structure_is_from": "the Materials Project"}, {"formula": "MgNi2", "space_group": "P6_3/mmc", "share_of_atoms": 0.25, "formation_energy_eV_per_atom": -0.167, "structure_is_from": "the Materials Project"}], "energy_above_that_mixture_meV_per_atom": 86}, "notes_on_the_results": {"notes": ["No lower state came from starting with parallel or opposed spins."]}, "run_times": {"relaxation_and_ground_state": ["The learned potential PET-OMat, first guess at the structure, which DFT may not use (12 atoms): 11 s on 4 vCPUs (Intel Xeon).", "r²SCAN single point, 9 runs (12 atoms): from 15 s (192 k-points, light settings) to 59 s (192 k-points, spin-polarised, light settings) on 4 vCPUs (Intel Xeon), summing to 5.4 min.", "r²SCAN single point, 2 runs (spin-polarised, light settings): 14 s (12 atoms, 192 k-points) and 36 s (24 atoms, 96 k-points) on 16 vCPUs (Intel Xeon).", "r²SCAN relaxation (12 atoms, 243 k-points, 6 steps): 18 s on 16 vCPUs (Intel Xeon).", "r²SCAN single point with band energies (12 atoms, 320 k-points, bands at 233 k-points): 14 s on 16 vCPUs (Intel Xeon).", "Together these used 44 vCPU-minutes."]}}